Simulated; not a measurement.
{"formula": "RbInAl2Br8", "space_group": "R-3", "property": "relaxed structure and formation energy", "method": {"name": "r²SCAN+rVV10", "program": "dft"}, "notes": ["A learned potential took the relaxation's first steps, and DFT finished it. No distortion of lower symmetry was looked for, except any that an order of spins or orbitals brings, so the crystal may be unstable against one.", "The hull is built from a list of measured and predicted phases of these elements, in the same method. Most of those were relaxed by a learned potential and then loosely by DFT, which in a few left the potential's cell as it was.", "A label such as Br1 counts that element's sites, in the structure's order.", "The formation energy is relative to bcc Rb, fcc In, fcc Al and solid Br₂.", "Our list of phases has no other structure of this formula, so none was compared.", "The gap of a halide in r²SCAN+rVV10 is typically 25 to 35% too narrow, by our tests."], "values": {"formation_energy_eV_per_atom": -1.344, "energy_above_hull_meV_per_atom": 8, "cohesive_energy_eV_per_atom": 3.25, "band_gap_eV": 3.89, "gap_is_direct": false, "least_direct_gap_eV": 3.97, "density_g_per_cm3": 3.65, "volume_Å3_per_atom": 33.9, "magnetic_order": "none", "dimensions_of_bonding": 3, "is_polar": false, "nearest_neighbours_Å": {"Al–Br": 2.3, "In–Br": 3.32, "Rb–Br": 3.63}, "neighbours": {"Rb": "12 Br (6 at 3.63 and 6 at 4.05 Å) [RbBr₁₂ cuboctahedron]", "In": "6 Br at 3.32 Å [InBr₆ octahedron]", "Al": "4 Br (1 at 2.30 and 3 at 2.31 Å) [AlBr₄ tetrahedron]", "Br1": "1 Al at 2.30 Å and 3 Rb at 4.05 Å", "Br2": "1 Al at 2.31 Å, 1 In at 3.32 Å and 1 Rb at 3.63 Å"}, "lowest_mixture_of_other_formulas": [{"formula": "InAlBr4", "space_group": "P2/c", "share_of_atoms": 0.5, "formation_energy_eV_per_atom": -1.118, "structure_is_from": "the Materials Project"}, {"formula": "RbAlBr4", "space_group": "P2/c", "share_of_atoms": 0.5, "formation_energy_eV_per_atom": -1.587, "structure_is_by_analogy": true}], "energy_above_that_mixture_meV_per_atom": 8}, "structure": {"cell": {"a": 7.01, "c": 28.672}, "sites": [["Rb", "3a", 0, 0, 0], ["In", "3b", 0, 0, 0.5], ["Al", "6c", 0, 0, 0.2579], ["Br", "6c", 0, 0, 0.338], ["Br", "18f", -0.0038, 0.3917, 0.4359]], "relaxed_in": "r²SCAN+rVV10", "before_relaxation": {"source": "a calculated one from the Alexandria database", "space_group": "R-3", "cell": {"a": 7.207, "c": 30.726}, "sites": [["Rb", "3a", 0, 0, 0], ["In", "3b", 0, 0, 0.5], ["Al", "6c", 0, 0, 0.2564], ["Br", "6c", 0, 0, 0.3318], ["Br", "18f", 0.0058, 0.3879, 0.4352]]}}, "notes_on_the_results": {"notes": ["Through its 6 Br, In shares corners with 6 Al. Through its 4 Br, Al shares corners with 3 In. That count leaves out Rb.", "No moments survive from a start with parallel spins.", "The band gap is indirect, from a point near k = (0.14, 0.14, 0.25) to the zone-boundary point k = (0, 0, 1.5). The least direct gap lies at the zone-boundary point k = (0, 0, 1.5). Here k is in the reciprocal axes of the conventional cell."], "on_the_method": {"known_error": "On compounds with a large volume per atom in our tests, it missed measured formation enthalpies by 0.06 eV per atom and volumes by 1.7% on average. Its competing phases and elements may have used any of our builds. Put on one zero, their energies agreed within 0.13 meV per atom in nine of ten, but about one magnetic run in fifty ended in another state."}}, "run_times": {"relaxation_and_ground_state": ["The learned potential PET-MAD, first guess at the structure, which DFT may not use (12 atoms): 12 s on 4 vCPUs (AMD EPYC).", "r²SCAN+rVV10 single point (12 atoms, 25 k-points, spin-polarised): 6 s on 4 vCPUs (AMD EPYC).", "r²SCAN+rVV10 relaxation, 2 runs (12 atoms): 5 s (25 k-points, 7 steps) and 8 s (108 k-points, 2 steps) on 16 vCPUs.", "r²SCAN+rVV10 single point with band energies (12 atoms, 25 k-points, bands at 52 k-points): 7 s on 16 vCPUs (AMD EPYC).", "r²SCAN+rVV10 single point with band energies (12 atoms, 25 k-points, bands at 18 k-points): 6 s on 4 vCPUs (AMD EPYC).", "Together these used 6.9 vCPU-minutes."]}}